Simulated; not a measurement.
{"formula": "MnSi", "space_group": "P2_13", "property": "the paramagnet's gap, local moments and mass enhancement, from its d electrons' repulsion", "method": {"name": "DFT+DMFT, starting from the crystal as relaxed in r²SCAN", "program": "w2dynamics 1.1.5; Quantum ESPRESSO 7.5; TRIQS 4.0.2", "settings": {"double_counting": "fixed", "kelvin": 600, "anion_u": true}, "run_in": "r²SCAN+DMFT at 600 K with a fixed double counting", "by_quantity": ["band gap, Sommerfeld coefficient: r²SCAN+DMFT at 600 K with a fixed double counting, paramagnetic"], "in_general": "Dynamical mean-field theory solves open d shells' density–density repulsion by quantum Monte Carlo, without magnetic order, spin–orbit coupling or correlations between atoms. It starts from DFT, with a fixed U lowering anions' p levels. U is from linear response (±0.5 eV), and J 70% of the atom's. Gaps are mostly within 1 eV of measurement (Fe₂O₃'s is nearly doubled), γ within about threefold. Some Mott insulators stay metallic. Its bands are r²SCAN's, or PBEsol's if that loop fails, lets a d count run away or loses a high spin. In our tests, whose pseudopotentials kept their model core charges, its gaps on r²SCAN's and PBEsol's bands differed by up to about 0.8 eV, either way. On r²SCAN's bands with those pseudopotentials, over a third of the high-spin oxides of Mn, Fe and Co didn't settle, and so got no values. On PBEsol's, the fluoride MnF₂'s gap is 2 to 4 eV too narrow. Quantum ESPRESSO gives the bands and U. TRIQS gives the orbitals and lattice sums, and w2dynamics the Monte Carlo, which TRIQS repeats. Our own scripts run the loop, fit the self-energy, and derive gaps, masses and γ.", "caveats": ["Peaks that lie over 1 eV away are rough, and may merge.", "A broad band may give none, though it holds many states. A lasting moment is the square root of the spin's correlation over an imaginary time of ħ/2kT.", "Hund's coupling, the double counting and the use of a U on anions were chosen here to suit measured gaps, masses and heat capacities, perhaps including this crystal's."]}, "caution": "Some of these results are doubtful; see the notes after them.", "structure": {"cell": {"a": 4.556}, "sites": [["Mn", "4a", 0.1109, 0.1109, 0.1109], ["Si", "4a", 0.4047, 0.4047, 0.4047]], "relaxed_in": "r²SCAN", "starting_structure": "a measured one from the Crystallography Open Database"}, "values": {"paramagnet's_state_by_DMFT_(insulator_semimetal_bad_metal_damped_metal_or_Fermi_liquid)": "damped metal", "paramagnet's_gap_by_DMFT_in_eV": 0, "magnetic_ions'_share_of_the_states_at_the_poorer_edge_of_the_gap_by_DMFT_taken_as_0_if_there_is_no_gap_or_a_wide_band_sets_it_in_%": 0, "mass_enhancement_by_DMFT": 1.9, "electronic_heat_capacity_coefficient_γ_by_DMFT_per_formula_unit_in_mJ/(mol_K²)": 11.4, "paramagnet's_largest_lasting_local_moment_along_one_axis_by_DMFT_in_μB": 0.7, "largest_instantaneous_local_moment_along_one_axis_by_DMFT_in_μB": 1.99}, "notes_on_the_results": {"notes": ["DFT+DMFT of the paramagnet at 600 K, by w2dynamics and TRIQS on Quantum ESPRESSO's r²SCAN bands without spin (with a GGA's pseudopotentials, remade without their model core charges). The d shells have U from linear response in PBEsol and J at 70% of the free atom's: 6.4 and 0.76 eV for Mn. The double counting is fixed at the bands' own d counts, which holds the shells near those, in place of the density's feedback.", "The paramagnet has no gap. Within a few kT of the Fermi level it has 1.05 states per eV per atom, against 1.21 in the bands. Its quasiparticles are 1.9 times as heavy as band electrons. Without that mass, but shifted by the self-energy and interpolated onto a finer mesh, their bands would have 1.26 states per eV per atom over about 0.1 eV at the Fermi level, or 2.5 per formula unit. With the mass, that gives a γ of 11.4 mJ/(mol K²) per formula unit, or 5.7 per atom, to which phonons would add. Those shifted bands' states are 95% Mn d, and the mass is the mean over them of each orbital's own, which is 1 − Im Σ/ω at the first Matsubara frequency, with 1 for the rest. With neither the mass nor the shift, the same sum gives 2.5 states per eV per formula unit, and a γ of 5.8. The quasiparticles are short-lived at 600 K, which makes it a damped metal, and the mass and γ rough. Their scattering rate, as a half-width, is 0.8 kT. Extrapolated to zero frequency, −Im Σ keeps 51% of its value at the first Matsubara frequency. They count as short-lived beyond 50%, if that rate is also over 0.5 kT.", "The atoms were relaxed with an ordered moment of 2.2 μB on Mn. If the functional has overstated that, the bonds are probably too long, which makes the correlation here too strong.", "Mn's d shell holds 6.21 electrons with its share of the bonds (6.20 in the bands), and that number fluctuates by ±0.88. Electrons in each orbital, lowest level first, with its mass enhancement: 1.46 (1.6); 1.28 (2.1) × 2; 1.10 (1.6) × 2.", "Mn's moment is 1.99 μB at any instant, as a root mean square along one axis, and 0.72 μB of that lasts rather than being screened. Independent electrons with these occupations would have 1.52 μB at any instant. Its d states peak at about −1.4 and −0.2 eV from the Fermi level. Peaks that lie over 1 eV away are rough, and may merge. A broad band may give none, though it holds many states. A lasting moment is the square root of the spin's correlation over an imaginary time of ħ/2kT. In a Fermi liquid it shrinks on cooling, and under about 0.15 μB it can't be told from zero."], "on_the_method": {"caveats": ["If the functional has overstated that, the bonds are probably too long, which makes the correlation here too strong."]}}, "run_times": {"this_calculation": ["Quantum ESPRESSO, DFPT@PBEsol linear-response Hubbard U with its ground state (8 atoms, 1 perturbed atom, coarse k- and q-meshes): 7.5 min on 16 vCPUs (AMD EPYC)."]}}